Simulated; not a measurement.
{"formula": "Cu2PdAl", "space_group": "F-43m", "property": "optical response and colour of a metal", "method": {"name": "r²SCAN", "program": "dft", "known_error": "In our tests on 21 metals, its reflectance near 633 nm missed the measured one by 4 percentage points in the median, but by 19 to 28 in copper, TiN and AuAl₂, and in an earlier test by 38 in VN."}, "notes": ["The spectrum is that of independent particles, without local fields or spin–orbit coupling. The free electrons' damping isn't calculated, but taken as 0.1 eV. The transitions between bands are smeared by 0.1 eV, and their lifetimes, which would smooth peaks and dips, are left out.", "A reflectance is a flat surface's at normal incidence, and the colour is that of its mirror reflection in daylight. They and ε are means over polarisations. The film is free-standing and has that mean ε, and the sunlight is AM1.5G. The sphere is far smaller than the wavelength, and a value for a range is a mean over photon energy.", "r²SCAN puts the filled d bands of Cu too high, so any transitions from them begin too low, in a true metal by some tenths of an eV.", "The lowest plasmon is taken as the first energy at which ε₁ rises through zero with an ε₂ under 2, or under 5 if that zero is sharp. The strongest peak of energy loss can lie far higher. Over 8 eV ε₁ often grazes zero, so the plasmon can be many eV wide, and another zero could have counted. Its energy hasn't been tested against measurement."], "values": {"unscreened_plasma_energy_of_free_electrons_eV": 8.8, "lowest_plasmon_eV": 15.33, "interband_onset_eV": null, "reflectance_percent": {"450 nm": 50, "550 nm": 61, "633 nm": 87, "650 nm": 91}, "permittivity_at_633_nm": {"ε1": -9.7, "ε2": 2.4}, "interband_ε2": {"0.5 eV": 7.5, "0.75 eV": 2.4, "1 eV": 1.3, "1.25 eV": 0.8, "1.5 eV": 0.53, "2 eV": 2.0, "3 eV": 4.2, "5 eV": 6.2}, "plasmonic_quality_−ε1/ε2_at_633_nm": 4.0, "colour_CIELAB": {"L*": 84, "a*": 7, "b*": 14, "C*": 15}, "sunlight_absorbed_by_an_opaque_piece_percent": 19, "daylight_through_a_10_nm_film_percent": 53, "absorption_of_a_small_sphere_in_water_um2_per_um3": {"400 to 700 nm": 40, "700 to 1350 nm": 0.69}, "mean_interband_ε2_from_800_to_2500_nm": 1.9}, "structure": {"cell": {"a": 5.916}, "sites": [["Cu", "4a", 0, 0, 0], ["Cu", "4c", 0.25, 0.25, 0.25], ["Pd", "4b", 0.5, 0.5, 0.5], ["Al", "4d", 0.75, 0.75, 0.75]], "relaxed_in": "r²SCAN", "starting_structure": "a calculated one from the Open Quantum Materials Database"}, "ground_state": {"method": "r²SCAN", "program": "dft", "energy_above_hull_meV_per_atom": 74, "magnetic_order": "none"}, "notes_on_the_results": {"notes": ["The mean ε₁ first rises through zero at 3.21 eV, but with an ε₂ of 4.4 that is too damped to count as a plasmon. With such a loss a zero counts only if its width is under a fifth of its energy, and this one's width is 1.04 eV. The lowest zero that is sharp, or has little loss, is the plasmon at 15.33 eV.", "Up to 8 eV, the mean ε₂ of the transitions between bands has local peaks of 5.4 at 2.4 eV and 7.8 at 4.1 eV. It is already over 1 at 0.3 eV, the lowest energy that is looked at, so no onset is given. But it falls under 1 higher up. Counting only energies below 5 eV, it stays there longest from 1.15 eV, and that stretch ends at 1.92 eV. A clear window, in which it stays under 1 just above the plasmon, is looked for only where the plasmon lies under 5 eV.", "Between 0.5 and 5 eV, a small sphere of it in water absorbs with its most prominent peak at 2.92 eV, where its cross-section for each volume is 63 μm² per μm³ and ε is −2.3 + 4.6i. By 5 eV that cross-section has risen further, to 76. The sphere's plasmon needs ε₁ near −3.5 and a small ε₂."]}, "run_times": {"this_property": ["r²SCAN single point with independent-particle optics (4 atoms, 11×11×11 k-mesh, 54 bands, k·p interpolation between the k-points): 38 s on 4 vCPUs (Intel Xeon)."]}}